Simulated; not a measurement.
{"formula": "K2PbHgBr6", "space_group": "R3", "property": "effective masses", "method": {"name": "r²SCAN+rVV10 without spin–orbit coupling or phonons, as the bare bands' conductivity masses, averaged over each edge's carriers at 300 K", "program": "The DFT code and BoltzTraP2 26.3.1", "known_error": "In our tests against HSE06 with spin–orbit coupling, r²SCAN's mean masses were 8% off for the electrons of 12 semiconductors and 13% off for the holes of nine, which were mostly too light."}, "notes": ["A carrier's mass is the harmonic mean over directions.", "The distance to the next band is the least at one k-point, among the states within 0.1 eV of the edge.", "Spin–orbit coupling on its heavy atoms can change the masses markedly.", "Coordinates of k are in the reciprocal axes of the conventional cell.", "The remaining notes are on the crystal's structure and ground state.", "With spin–orbit coupling a gap in r²SCAN+rVV10 is usually too narrow, so it needn't be nearer the real one than the gap without."], "caution": "The crystal's structure or ground state is in some doubt; see the notes after the results.", "values": {"electron_mass_mₑ": 0.45, "electron_masses_by_direction_mₑ": {"in the ab plane": 0.44, "along c": 0.46}, "electron_density_of_states_mass_mₑ": 0.92, "effective_density_of_conduction_states_at_300_K_per_cm3": 2.2e+19, "conduction_bottom_at": "zone-boundary point k = (0.5, 0, 0.5)", "distance_to_the_next_conduction_band_eV": 2.63, "hole_mass_mₑ": 0.8, "hole_masses_by_direction_mₑ": {"in the ab plane": 0.81, "along c": 0.76}, "hole_density_of_states_mass_mₑ": 2.1, "effective_density_of_valence_states_at_300_K_per_cm3": 7.7e+19, "valence_top_at": "zone-boundary point k = (0, 0.5, 1)", "distance_to_the_next_valence_band_eV": 0.68}, "structure": {"cell": {"a": 7.876, "c": 19.375}, "sites": [["K", "3a", 0, 0, 0], ["K", "3a", 0, 0, 0.4998], ["Pb", "3a", 0, 0, 0.2201], ["Hg", "3a", 0, 0, 0.7198], ["Br", "9b", 0.0023, 0.4017, 0.459], ["Br", "9b", 0.0779, 0.7219, 0.2965]], "relaxed_in": "r²SCAN+rVV10", "starting_structure": "a calculated one from the Alexandria database"}, "ground_state": {"method": "r²SCAN+rVV10", "program": "dft", "energy_above_hull_meV_per_atom": 51, "magnetic_order": "none"}, "notes_on_the_results": {"notes": ["The remaining notes are on the crystal's structure and ground state.", "Spin–orbit coupling narrows the gap in r²SCAN+rVV10 little, if at all. In our tests on such compounds of Pb, Bi or Po, that gap was typically 20 to 30% narrower than HSE06's, which may itself be too wide."]}, "run_times": {"this_property": ["r²SCAN+rVV10 single point with band energies, 2 runs (10 atoms, 3×3×3 k-mesh): 13 s (bands at 7 k-points) and 35 s (bands at 30 k-points) on 4 vCPUs (Intel Xeon).", "r²SCAN+rVV10 single point with band energies, 4 runs (10 atoms, 3×3×3 k-mesh): from 9 s (bands at 219 k-points) to 61 s (bands at 320 k-points) on 16 vCPUs, summing to 1.9 min.", "BoltzTraP2, band interpolation and Boltzmann transport (10 atoms, 2 bands, 480 irreducible k-points): 13 s on 4 vCPUs (AMD EPYC).", "Together these used 35 vCPU-minutes."]}}